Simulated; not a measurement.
{"formula": "MgMn4Cr2O12", "space_group": "C2", "property": "band gap and magnetic moments under pressure", "method": {"name": "r²SCAN+U+rVV10 (U = 1.7 eV on Mn and 1 eV on Cr), from cells of slightly less and more volume with the shape and atoms relaxed, at 0 K", "program": "dft", "known_error": "In our tests of r²SCAN on nine mostly stiff crystals without moments, the gap's dE/d ln V was on average 1.0 eV from the measured one and its dE/dP 7 meV per GPa, though a soft crystal's error per GPa can be many times that, and those tests say nothing of a magnet's slopes."}, "notes": ["Its molecules, chains or layers are only weakly bound to one another, so the modulus, and any slope per GPa, is rough.", "The remaining notes are on the crystal's structure and ground state.", "In our tests on oxides, the gap in r²SCAN with a U missed measured ones by 0.5 eV on average, and was about as often too wide as too narrow.", "r²SCAN+U+rVV10 can choose the wrong magnetic order, or give one to a crystal that really has none."], "caution": "Some of these results are doubtful; see the notes after them.", "values": {"gap_slope_with_pressure_meV_per_GPa": -2.7, "gap_slope_with_log_volume_eV": 0.18, "least_direct_gap_slope_with_log_volume_eV": 0.08, "log_moment_slope_with_log_volume": 0.14, "hydrostatic_bulk_modulus_GPa": 65.9}, "structure": {"cell": {"a": 8.642, "b": 4.972, "c": 9.574, "beta": 99.12}, "sites": [["Mg", "2a", 0, 0.0813, 0], ["Mn", "4c", 0.0427, 0.4175, 0.2643], ["Mn", "4c", 0.1248, 0.9147, 0.7358], ["Cr", "4c", 0.2106, 0.9147, 0.2669], ["O", "4c", 0.0192, 0.7597, 0.154], ["O", "4c", 0.1014, 0.5878, 0.6378], ["O", "4c", 0.1337, 0.2393, 0.8465], ["O", "4c", 0.0541, 0.0881, 0.3633], ["O", "4c", 0.2265, 0.5704, 0.3627], ["O", "4c", 0.3174, 0.7499, 0.8461]], "relaxed_in": "r²SCAN+U+rVV10 (U = 1.7 eV on Mn and 1 eV on Cr)", "starting_structure": "a calculated one from the Materials Project"}, "ground_state": {"method": "r²SCAN+U+rVV10", "program": "dft", "energy_above_hull_meV_per_atom": 90, "band_gap_eV": 1.45, "magnetic_order": "ferromagnetic", "kind_of_order_is_decided_in_this_method": false}, "notes_on_the_results": {"notes": ["With 2% less and more volume (steps of 0.02 in ln V), and the shape and atoms relaxed, in the same magnetic order, the pressure changes by +1.53 and −1.10 GPa, which is a bulk modulus of 65.9 GPa. Each 1% of volume changes a by 0.09%, b by 0.13% and c by 0.75%, and the angles too.", "The r²SCAN+U+rVV10 gap changes by −3 meV when squeezed and by +4 meV when stretched, so dE/d ln V is 0.18 eV and dE/dP is −2.7 meV per GPa.", "The least direct gap changes by −1 meV when squeezed and by +2 meV when stretched, so its dE/d ln V is 0.08 eV and its dE/dP is −1.3 meV per GPa.", "The integral of the spin density's size, which is 1.01 μB per atom, changes by −0.28% when squeezed and by +0.27% when stretched, so d ln m/d ln V is 0.14. The net moment doesn't change.", "Its elastic constants didn't settle whether the structure is mechanically stable, and these results are for it with its symmetry kept.", "A slope of under 1 eV in the volume is within the method's error, so even its sign is unsure.", "The remaining notes are on the crystal's structure and ground state.", "The crystal's relaxation moved far from the starting structure.", "The magnetic order is undecided, since the lowest states are too close to rank with confidence.", "The gap depends on the order: in r²SCAN+U+rVV10 and on the same k-points, another state, with opposed spins and no net moment, has a gap that is 0.08 eV wider."]}, "run_times": {"this_property": ["r²SCAN+U+rVV10 relaxation in a fixed cell, 9 runs (19 atoms, 200 k-points, spin-polarised): from 42 s (1 step) to 1.7 min (4 steps) on 16 vCPUs (AMD EPYC), summing to 11 min.", "r²SCAN+U+rVV10 single point with band energies, 3 runs (19 atoms, 200 k-points, spin-polarised): from 27 s (bands at 48 k-points) to 32 s (bands at 60 k-points) on 16 vCPUs (AMD EPYC), summing to 90 s.", "Together these used 3.3 vCPU-hours."]}}